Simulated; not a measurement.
{"series": "elimination from an adsorbed fragment, as the reaction changes (crystal: Ge; face: (001)-2×1; cover of the other sites: none; bridging neighbouring atoms of two dimers in one row (Ge and Ge))", "what_changes": "the reaction", "about": "These values are gathered from the members' own records, and the series may have further members that aren't given here. A pair of members is compared in the methods that have both. The methods disagree on it if two put it in opposite orders, each by more than any stated margin, and it's otherwise too close to tell if one is within that margin. Signs are counted likewise. A percentage is null where the mean size is within the margin. Agreement between methods doesn't show that they're right.", "quantities": [{"quantity": "the barrier from the lowest earlier minimum on the surface to the saddle, in eV", "methods_and_checks": ["Plane-wave PAW DFT on slabs in the DFT code, with no zero-point terms. A learned potential proposed the structures, r²SCAN+rVV10 converged them, and any other method is a single point on those. This sort of step hasn't been checked against measurements. Where 17 of our saddles' energies from the gas were set against experiments, mostly for small molecules on silicon and metals, r²SCAN+rVV10 was off by 0.38 eV on average (70% of their mean size), and too low in 16. On the same structures the error was 0.30 eV (55%) in rev-vdW-DF2, 0.28 eV (51%) in RPBE. RPBE has no dispersion term, so can put a state that dispersion binds, as it does a large adsorbed molecule, far too high. The methods' agreement is therefore also counted without it."], "members": [{"member": "GeH₂* → Ge* + H₂(g)", "note": "Its own record lists a doubt. In its lowest product a fragment is also bonded to a further atom of the surface, and other members may have missed such a form.", "r²SCAN+rVV10": 1.39, "HSE06-D3(BJ)": 1.4, "rev-vdW-DF2": 1.19, "RPBE": 1.24}, {"member": "SiH₂* → Si* + H₂(g)", "r²SCAN+rVV10": 1.92, "HSE06-D3(BJ)": 1.95, "rev-vdW-DF2": 1.79, "RPBE": 1.82}, {"member": "SnH₂* → Sn* + H₂(g)", "note": "Its own record lists a doubt. In its lowest product a fragment is also bonded to a further atom of the surface, and other members may have missed such a form.", "r²SCAN+rVV10": 0.89, "HSE06-D3(BJ)": 0.94, "rev-vdW-DF2": 0.74, "RPBE": 0.8}], "agreement": {"margin": 0.03, "all methods but RPBE": {"on_each_member's_sign": {"agree": 3, "disagree": 0}, "on_each_pair's_order": {"agree": 3, "disagree": 0}}, "all methods": {"on_each_member's_sign": {"agree": 3, "disagree": 0}, "on_each_pair's_order": {"agree": 3, "disagree": 0}}, "HSE06-D3(BJ) against r²SCAN+rVV10": {"on_each_member's_sign": {"agree": 3, "disagree": 0}, "on_each_pair's_order": {"agree": 3, "disagree": 0}, "mean_difference": 0.03, "mean_absolute_difference_as_percent_of_the_mean_size": 2.1, "mean_absolute_difference_in_changes_between_members_as_percent_of_their_mean_size": 3.9}, "rev-vdW-DF2 against r²SCAN+rVV10": {"on_each_member's_sign": {"agree": 3, "disagree": 0}, "on_each_pair's_order": {"agree": 3, "disagree": 0}, "mean_difference": -0.16, "mean_absolute_difference_as_percent_of_the_mean_size": 11.4, "mean_absolute_difference_in_changes_between_members_as_percent_of_their_mean_size": 6.8}, "RPBE against r²SCAN+rVV10": {"on_each_member's_sign": {"agree": 3, "disagree": 0}, "on_each_pair's_order": {"agree": 3, "disagree": 0}, "mean_difference": -0.113, "mean_absolute_difference_as_percent_of_the_mean_size": 8.1, "mean_absolute_difference_in_changes_between_members_as_percent_of_their_mean_size": 5.8}}}, {"quantity": "the largest rise on the whole way from the reactants to the products, any desorption included, in eV", "methods_and_checks": ["Plane-wave PAW DFT on slabs in the DFT code, with no zero-point terms. A learned potential proposed the structures, r²SCAN+rVV10 converged them, and any other method is a single point on those. This sort of step hasn't been checked against measurements. Where 17 of our saddles' energies from the gas were set against experiments, mostly for small molecules on silicon and metals, r²SCAN+rVV10 was off by 0.38 eV on average (70% of their mean size), and too low in 16. On the same structures the error was 0.30 eV (55%) in rev-vdW-DF2, 0.28 eV (51%) in RPBE. RPBE has no dispersion term, so can put a state that dispersion binds, as it does a large adsorbed molecule, far too high. The methods' agreement is therefore also counted without it."], "members": [{"member": "GeH₂* → Ge* + H₂(g)", "note": "Its own record lists a doubt. In its lowest product a fragment is also bonded to a further atom of the surface, and other members may have missed such a form.", "r²SCAN+rVV10": 1.39, "HSE06-D3(BJ)": 1.4, "rev-vdW-DF2": 1.19, "RPBE": 1.24}, {"member": "SiH₂* → Si* + H₂(g)", "r²SCAN+rVV10": 1.92, "HSE06-D3(BJ)": 1.95, "rev-vdW-DF2": 1.79, "RPBE": 1.82}, {"member": "SnH₂* → Sn* + H₂(g)", "note": "Its own record lists a doubt. In its lowest product a fragment is also bonded to a further atom of the surface, and other members may have missed such a form.", "r²SCAN+rVV10": 0.89, "HSE06-D3(BJ)": 0.94, "rev-vdW-DF2": 0.74, "RPBE": 0.8}], "agreement": {"margin": 0.03, "all methods but RPBE": {"on_each_member's_sign": {"agree": 3, "disagree": 0}, "on_each_pair's_order": {"agree": 3, "disagree": 0}}, "all methods": {"on_each_member's_sign": {"agree": 3, "disagree": 0}, "on_each_pair's_order": {"agree": 3, "disagree": 0}}, "HSE06-D3(BJ) against r²SCAN+rVV10": {"on_each_member's_sign": {"agree": 3, "disagree": 0}, "on_each_pair's_order": {"agree": 3, "disagree": 0}, "mean_difference": 0.03, "mean_absolute_difference_as_percent_of_the_mean_size": 2.1, "mean_absolute_difference_in_changes_between_members_as_percent_of_their_mean_size": 3.9}, "rev-vdW-DF2 against r²SCAN+rVV10": {"on_each_member's_sign": {"agree": 3, "disagree": 0}, "on_each_pair's_order": {"agree": 3, "disagree": 0}, "mean_difference": -0.16, "mean_absolute_difference_as_percent_of_the_mean_size": 11.4, "mean_absolute_difference_in_changes_between_members_as_percent_of_their_mean_size": 6.8}, "RPBE against r²SCAN+rVV10": {"on_each_member's_sign": {"agree": 3, "disagree": 0}, "on_each_pair's_order": {"agree": 3, "disagree": 0}, "mean_difference": -0.113, "mean_absolute_difference_as_percent_of_the_mean_size": 8.1, "mean_absolute_difference_in_changes_between_members_as_percent_of_their_mean_size": 5.8}}}, {"quantity": "the reaction energy, in eV", "methods_and_checks": ["Plane-wave PAW DFT on slabs in the DFT code, with no zero-point terms. A learned potential proposed the structures, r²SCAN+rVV10 converged them, and any other method is a single point on those. This sort of step hasn't been checked against measurements. Where 17 of our saddles' energies from the gas were set against experiments, mostly for small molecules on silicon and metals, r²SCAN+rVV10 was off by 0.38 eV on average (70% of their mean size), and too low in 16. On the same structures the error was 0.30 eV (55%) in rev-vdW-DF2, 0.28 eV (51%) in RPBE. RPBE has no dispersion term, so can put a state that dispersion binds, as it does a large adsorbed molecule, far too high. The methods' agreement is therefore also counted without it."], "members": [{"member": "GeH₂* → Ge* + H₂(g)", "note": "Its value was withheld."}, {"member": "SiH₂* → Si* + H₂(g)", "r²SCAN+rVV10": 1.17, "HSE06-D3(BJ)": 1.17, "rev-vdW-DF2": 0.94, "RPBE": 0.88}, {"member": "SnH₂* → Sn* + H₂(g)", "note": "Its own record lists a doubt. In its lowest product a fragment is also bonded to a further atom of the surface, and other members may have missed such a form.", "r²SCAN+rVV10": 0.0, "HSE06-D3(BJ)": 0.0, "rev-vdW-DF2": -0.22, "RPBE": -0.23}], "agreement": {"margin": 0.03, "all methods but RPBE": {"on_each_member's_sign": {"agree": 1, "disagree": 0, "too_close_to_tell": 1}, "on_each_pair's_order": {"agree": 1, "disagree": 0}}, "all methods": {"on_each_member's_sign": {"agree": 1, "disagree": 0, "too_close_to_tell": 1}, "on_each_pair's_order": {"agree": 1, "disagree": 0}}, "HSE06-D3(BJ) against r²SCAN+rVV10": {"on_each_member's_sign": {"agree": 1, "disagree": 0, "too_close_to_tell": 1}, "on_each_pair's_order": {"agree": 1, "disagree": 0}, "mean_difference": 0.0, "mean_absolute_difference_as_percent_of_the_mean_size": 0.0, "mean_absolute_difference_in_changes_between_members_as_percent_of_their_mean_size": 0.0}, "rev-vdW-DF2 against r²SCAN+rVV10": {"on_each_member's_sign": {"agree": 1, "disagree": 0, "too_close_to_tell": 1}, "on_each_pair's_order": {"agree": 1, "disagree": 0}, "mean_difference": -0.225, "mean_absolute_difference_as_percent_of_the_mean_size": 38.5, "mean_absolute_difference_in_changes_between_members_as_percent_of_their_mean_size": 0.9}, "RPBE against r²SCAN+rVV10": {"on_each_member's_sign": {"agree": 1, "disagree": 0, "too_close_to_tell": 1}, "on_each_pair's_order": {"agree": 1, "disagree": 0}, "mean_difference": -0.26, "mean_absolute_difference_as_percent_of_the_mean_size": 44.4, "mean_absolute_difference_in_changes_between_members_as_percent_of_their_mean_size": 5.1}}}]}